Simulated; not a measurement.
{"formula": "NaLi2Ru6O12", "space_group": "P-6", "property": "surface energy and work function", "of": {"face": "(1 0 -1 0)", "terminations": ["O, with O at 0.25 Å and Ru at 0.97 Å beneath it as cut", "O, with O at 1.04 Å and Li at 1.27 Å beneath it as cut"]}, "method": {"name": "r²SCAN on a slab", "program": "dft", "known_error": "In our r²SCAN tests on four faces of Fe and Ni, work functions were 0.25 to 1.0 eV too low, and Fe's mean surface energy matched measurement; other magnets' are untested."}, "notes": ["The slab was started in the crystal's magnetic order, and no other was tried at the face.", "The surface stress is rough: in our test on one face of a metal, it went from 0.8 to 1.9 N/m with the mesh and the thickness.", "The moments are sizes, for each element's outermost atoms, however deep those lie. Each is within a sphere whose radius is about 0.4 of its atom's shortest bond, so a change in that bond at the face changes the value by that alone.", "The cut breaks 11.6 Na–O (2.52 to 2.69 Å), 7.7 Li–O (2.14 Å) and 7.7 Ru–O (2.02 Å) bonds per nm², for the two new faces together.", "The slab's two sides differ, so its energy and stress are their means, and any pair of numbers is in the order of the terminations.", "The slab is bare and stoichiometric. A learned potential (PET-OMat) chose its cut and starting positions, from which r²SCAN relaxed it, with its middle held. A reconstruction may have been missed, and no other thickness was tried.", "The remaining notes are on the crystal's structure and ground state.", "Without a U, r²SCAN can turn an insulating oxide or halide with moments into a metal.", "r²SCAN can give a metal moments that are too large, or that the real one lacks, and can choose the wrong order."], "caution": "Some of these results are doubtful; see the notes after them.", "structure": {"cell": {"a": 9.425, "c": 2.743}, "sites": [["Na", "1a", 0, 0, 0], ["Li", "1c", "1/3", "2/3", 0], ["Li", "1f", "2/3", "1/3", 0.5], ["Ru", "3j", 0.0151, 0.3535, 0], ["Ru", "3k", 0.3608, 0.346, 0.5], ["O", "3j", 0.1112, 0.8061, 0], ["O", "3j", 0.5463, 0.4122, 0], ["O", "3k", 0.1323, 0.5382, 0.5], ["O", "3k", 0.2804, 0.103, 0.5]], "relaxed_in": "r²SCAN", "starting_structure": "a calculated one from the Materials Project", "slab": {"atoms": 42, "thickness_A": 16.3, "surface_cell": {"a": 2.74, "b": 9.43, "gamma": 90.0}}}, "values": {"mean_surface_energy_J_per_m2": 1.29, "work_function_eV": [5.09, 5.07], "mean_tensile_surface_stress_averaged_over_directions_N_per_m": 0.5, "outer_atoms_move_out_from_slab_middle_A": [{"O": -0.09}, {"O": -0.15}], "moment_within_spheres_of_topmost_atoms_μB": [{"Ru": 0.19}, {"Ru": {"least": 0.15, "greatest": 0.47}}], "their_moment_within_spheres_in_the_crystal_μB": [{"Ru": 0.29}, {"Ru": 0.36}]}, "ground_state": {"method": "r²SCAN", "program": "dft", "energy_above_hull_meV_per_atom": 46, "magnetic_order": "ferrimagnetic"}, "notes_on_the_results": {"notes": ["Another cut of this face, which the learned potential puts about as low or lower, wasn't calculated to the end or failed a check.", "The remaining notes are on the crystal's structure and ground state.", "The crystal's relaxation moved far from the starting structure.", "The crystal's relaxation began in space group P-3 with 21 atoms in the primitive cell, and didn't keep that symmetry.", "Another structure of this formula, one from the Materials Project in space group P-1, lies 33 meV per atom below the crystal.", "The ground state leaves out spin–orbit coupling, which is strong on Ru, and can change or remove the moments, and with them the order and any gap."]}, "run_times": {"this_property": ["The learned potential PET-OMat, first guess at the structure, which DFT may not use (21 atoms): 16 s on 4 vCPUs (AMD EPYC).", "The learned potential PET-OMat, screening and relaxations of candidate slabs, 5 runs: from 91 s (at most 96 atoms, 1 face) to 5.7 min (at most 96 atoms, 6 faces) on 16 vCPUs, summing to 15 min.", "r²SCAN relaxation in a fixed cell, 6 runs (spin-polarised, cell with vacuum): from 7.7 min (63 atoms, 42 k-points, 6 steps) to 37 min (84 atoms, 28 k-points, 19 steps) on 16 vCPUs, summing to 86 min.", "r²SCAN single point, 10 runs (spin-polarised): from 3.7 min (21 atoms, 960 k-points) to 18 min (84 atoms, 60 k-points, cell with vacuum) on 16 vCPUs (AMD EPYC), summing to 79 min.", "Together these used 48 vCPU-hours.", "These runs were for 6 cuts of its faces together."]}}